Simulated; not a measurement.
{"formula": "Ge3N4", "space_group": "P31c", "property": "point defect", "of": {"defect": "interstitial H"}, "method": {"name": "HSE06 supercell at one k-point, with the atoms held where r²SCAN left them after a search in PBEsol, and corrected for its size", "program": "VASP 6.6.1, with our DFT code for the band gap and the permittivities, and pydefect 0.10.1 for the correction", "known_error": "Hydrogen's levels were 0.09 eV from measured ones on average in eight semiconductors, though in wide gaps it came out deep where a shallow state is also seen."}, "notes": ["Charges from +1 to −1 were calculated, in a supercell of 84 atoms whose images lie 10.1 Å apart. There, at one mean-value k-point, away from Γ, VASP relaxed twelve defect structures with PBEsol, and then, with r²SCAN, the best at each charge that the defect held. A relaxation stops, often at its first step in the second functional, once it is predicted to gain under 4 meV more in the first or 8 meV in the second, and that gain is counted. One that runs out of steps may have up to 50 meV left. The size correction (after Kumagai and Oba) uses a static permittivity of 9.1 to 9.2 by axis.", "Only its likeliest places were calculated, so a lower one may have been missed. Only the nearest neighbours are listed, so longer bonds may be left out.", "The remaining notes are on the crystal's structure and ground state.", "The gap in r²SCAN is typically 20 to 30% too narrow, by our tests."], "caution": "Some of these results are doubtful; see the notes after them.", "values": {"host_band_gap_eV": 3.8, "stable_charges": [1, -1], "transition_levels": [{"charges": "+1/-1", "above_valence_band_eV": 3.39, "below_conduction_band_eV": 0.41}]}, "structure": {"cell": {"a": 8.215, "c": 5.94}, "sites": [["Ge", "6c", 0.0823, 0.5115, 0], ["Ge", "6c", 0.0859, 0.8326, 0.2963], ["N", "2a", 0, 0, 0.2972], ["N", "2b", "1/3", "2/3", 0.9391], ["N", "6c", 0.0032, 0.6835, 0.0428], ["N", "6c", 0.0447, 0.3884, 0.2722]], "relaxed_in": "r²SCAN", "starting_structure": "a calculated one from the Materials Project"}, "ground_state": {"method": "r²SCAN", "program": "our DFT code", "energy_above_hull_meV_per_atom": 0, "magnetic_order": "none"}, "notes_on_the_results": {"notes": ["VASP then ran HSE06 on four of the defect's structures and on the perfect cell, with the atoms held. Those are the states that were stable in r²SCAN or might become so, and the hybrid hasn't tested any other charge. The valence-band top is the perfect cell's highest level, moved by r²SCAN's step from its k-point to the true top, and the gap of 3.8 eV is HSE06's by our DFT code.", "As the Fermi level rises through the gap, the defect's charge goes from +1 to −1. (+1/−1) lies 3.39 eV above the valence-band top and 0.41 eV below the conduction-band bottom. It takes more than one electron at once (negative U), and there the charge 0 lies 0.37 eV higher by a hydrogen-like estimate.", "Counting from the valence-band top, the study from r²SCAN's energies, in the same gap, has (+1/−1) at 3.28 eV.", "At a charge of +1, it has 1 N at 1.05 Å. At a charge of −1, it has 1 Ge at 1.60 Å.", "HSE06 often makes so wide a gap too narrow, by a few tenths of an eV or, in the widest, by over 2 eV, so levels may lie further from one edge or both than is given, and one just inside the true gap may be missed."]}, "run_times": {"this_property": ["Our DFT code, r²SCAN single point (28 atoms, 36 k-points): 20 s on 4 vCPUs (AMD EPYC).", "Our DFT code, HSE06 single point with band energies (28 atoms, 36 k-points, bands at 1 k-point): 1.8 min on 16 vCPUs (AMD EPYC).", "Our DFT code, r²SCAN single point with band energies (28 atoms, 80 k-points, bands at 4 k-points): 23 s on 4 vCPUs (AMD EPYC).", "Our DFT code, r²SCAN DFPT Γ-point phonons, permittivity and Born charges with their ground state (28 atoms, 80 k-points, further k-points of its own for the field's response): 2.8 min on 16 vCPUs (AMD EPYC).", "pydefect, finite-size charge corrections, 21 runs: 2 to 4 s each on 4 vCPUs (AMD EPYC), summing to 55 s.", "Its runs, timed or not, include those on the perfect crystal, and the semilocal search for the defect's structures."]}}